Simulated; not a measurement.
{"formula": "Ti2WSi2", "space_group": "P4/mbm", "property": "orbital make-up of the electronic states", "method": {"name": "r²SCAN, with Löwdin's projections of the states", "program": "our DFT code", "known_error": "In our tests on 61 crystals, our DFT code and VASP agreed within 0.05 eV on a centre and 1 point on a share nine times in ten, but another choice of orbitals often changes a share by 10 to 60% of itself, and typically moves a centre by 0.1 eV, or by 0.3 for an early metal's d and 0.7 for a metal's p."}, "notes": ["Our DFT code projects the states on free atoms' orbitals, made orthogonal by Löwdin's method, and our own script averages over energy, so counts and shares are approximate.", "A shell's centre is the mean energy of the middle 80% of its filled states, over all its element's atoms, and its marks are the means around their 10% and 90% points. Its count includes its share of the bonds, so a formally empty shell has one too.", "Energies are from the Fermi level, and states are counted down to −17 eV. A shell may have gaps between its marks, so its centre is a mean and needn't be a level. Weight in a distant band can pull a mark far out, and the centre too.", "Densities of states are of both spins, and are converged to about 5%, except beside narrow peaks and in dips. Those at the Fermi level are averaged over about 0.1 eV, so beside a steep edge they take in its tail.", "The rest of the states lies in shells that aren't named, such as most elements' outer s, or in no orbital, as between the atoms. Most metals' empty p shells aren't projected on, so their neighbours' counts and shares take in part of that weight.", "These states are calculated without spin–orbit coupling, which would split W 5d."], "values": {"filled_shells": {"Ti 3d": {"electrons_per_atom": 3.0, "centre_eV": -2.32, "lower_mark_eV": -5.7, "upper_mark_eV": -0.6}, "W 5d": {"electrons_per_atom": 5.2, "centre_eV": -2.44, "lower_mark_eV": -5.4, "upper_mark_eV": -0.9}, "Si 3p": {"electrons_per_atom": 3.0, "centre_eV": -3.99, "lower_mark_eV": -7.2, "upper_mark_eV": -1.9}}, "states_at_the_fermi_level_per_eV_per_atom": 0.31, "mean_states_per_eV_per_atom_in_ranges_from_the_fermi_level": {"−1.5 to 0 eV": 0.49, "−0.3 to 0 eV": 0.33, "0 to 0.3 eV": 0.46, "0 to 1.5 eV": 0.63}, "shares_at_the_fermi_level_percent": {"Ti 3d": 57, "W 5d": 29, "Si 3p": 9, "the rest": 6}, "states_at_the_fermi_level_per_eV_per_atom_of_its_element": {"Ti 3d": 0.44, "W 5d": 0.44, "Si 3p": 0.07}}, "structure": {"cell": {"a": 6.511, "c": 3.458}, "sites": [["Ti", "4g", 0.1724, 0.6724, 0], ["W", "2b", 0, 0, 0.5], ["Si", "4h", 0.3716, 0.8716, 0.5]], "relaxed_in": "r²SCAN", "starting_structure": "a calculated one from the Alexandria database"}, "ground_state": {"method": "r²SCAN", "program": "our DFT code", "energy_above_hull_meV_per_atom": 0, "magnetic_order": "none"}, "notes_on_the_results": {"notes": ["Within 1.5 eV of the Fermi level the density of states, per eV and atom and averaged over about 0.1 eV, is highest (0.81) at the lower end of that range. Within 1.5 eV of the Fermi level it is lowest (0.29) at −0.05 eV."]}, "run_times": {"this_property": ["Our DFT code, r²SCAN single point with density of states (10 atoms, 360 k-points, 1,900-point k-mesh for the density of states): 15 s on 16 vCPUs (AMD EPYC)."]}}